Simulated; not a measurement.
{"formula": "LaNiO3", "space_group": "Pnma", "property": "relaxed structure and formation energy", "method": {"name": "r²SCAN+U (U = 2.4 eV on Ni)", "program": "dft", "known_error": "On oxides and halides with a U in our tests, it missed measured formation enthalpies by 0.03 eV per atom and volumes by 1% on average. Its competing phases and elements may have used any of our builds. Put on one zero, their energies agreed within 0.13 meV per atom in nine of ten, but about one magnetic run in fifty ended in another state."}, "notes": ["A learned potential took the relaxation's first steps, and DFT finished it. No distortion of lower symmetry was looked for, except any that an order of spins or orbitals brings, so the crystal may be unstable against one.", "The hull is built from a list of measured and predicted phases of these elements, in the same method. Most of those were relaxed by a learned potential and then loosely by DFT, which in a few left the potential's cell as it was.", "The energies of the metals with a U, and of O₂, F₂ and Cl₂, each have a shift that is fitted to measured formation enthalpies.", "The states at the Fermi level are averaged over about 0.1 eV.", "A label such as O1 counts that element's sites, in the structure's order.", "The formation energy is relative to double hcp La, Ni's fitted energy and O₂'s fitted energy.", "r²SCAN+U can choose the wrong magnetic order, or give one to a crystal that really has none."], "caution": "Some of these results are doubtful; see the notes after them.", "structure": {"cell": {"a": 5.403, "b": 7.67, "c": 5.496}, "sites": [["La", "4c", 0.0086, 0.25, 0.4968], ["Ni", "4a", 0, 0, 0], ["O", "4c", 0.498, 0.25, 0.5625], ["O", "8d", 0.2401, 0.5338, 0.7404]], "relaxed_in": "r²SCAN+U (U = 2.4 eV on Ni)", "before_relaxation": {"source": "a calculated one from the Alexandria database", "space_group": "Pnma", "cell": {"a": 5.47, "b": 7.77, "c": 5.535}, "sites": [["La", "4c", 0.0266, 0.25, 0.4947], ["Ni", "4a", 0, 0, 0], ["O", "4c", 0.4923, 0.25, 0.5698], ["O", "8d", 0.2233, 0.5381, 0.7243]]}}, "values": {"formation_energy_eV_per_atom": -2.478, "energy_above_hull_meV_per_atom": 0, "band_gap_eV": 0.0, "states_at_fermi_level_per_eV_per_atom": 0.13, "unenhanced_sommerfeld_coefficient_mJ_per_K2_per_mol_of_atoms": 0.31, "density_g_per_cm3": 7.16, "volume_Å3_per_atom": 11.39, "magnetic_order": "ferromagnetic", "kind_of_order_is_decided_in_this_method": true, "net_moment_μB_per_formula_unit": 1.0, "dimensions_of_bonding": 3, "is_polar": false, "nearest_neighbours_Å": {"Ni–O": 1.95, "La–O": 2.42}, "neighbours": {"La": "12 O at 2.42 to 3.07 Å [distorted LaO₁₂ cuboctahedron]", "Ni": "6 O at 1.95 Å [NiO₆ octahedron]", "O1": "2 Ni at 1.95 Å (160° apart) and 3 La (1 at 2.42, 1 at 2.67 and 1 at 2.78 Å)", "O2": "2 Ni at 1.95 Å (164° apart) and 4 La at 2.50 to 2.99 Å"}, "shortest_distances_of_other_pairs_Å": {"La–Ni": 3.28, "La–La": 3.83, "Ni–Ni": 3.83}, "lowest_mixture_of_other_formulas": [{"formula": "La2O2(O2)", "space_group": "C2/m", "share_of_atoms": 0.36, "formation_energy_eV_per_atom": -3.24, "structure_is_by_analogy": true}, {"formula": "La4Ni3O10", "space_group": "Cmce", "share_of_atoms": 0.34, "formation_energy_eV_per_atom": -2.717, "structure_is_from": "the Materials Project"}, {"formula": "Ni7O8", "space_group": "Fm-3m", "share_of_atoms": 0.3, "formation_energy_eV_per_atom": -1.166, "structure_is_from": "our own calculations"}], "energy_above_that_mixture_meV_per_atom": -38}, "measured": ["Measured on LaNiO3 (R-3c): Sommerfeld coefficient 2.34 mJ/(K² mol of atoms) (on a single crystal).", "Measured on LaNiO3 (phase not stated): band gap 0 eV (metallic, no gap).", "Measured on LaNiO3 (R-3c): band gap 0 eV (a metal, no gap).", "Measured on LaNiO3 (rhombohedral, R-3c): density 7.219 g/cm³.", "Measured on LaNiO3 (perovskite, R-3c): density 7.212 g/cm³ (from unit-cell volume).", "Measured on LaNiO3 (R-3c): volume 11.25 Å³/atom (diffraction)."], "notes_on_the_results": {"notes": ["Through its 12 O, La shares faces with 6 La and 8 Ni, and corners with 12 La. Through its 6 O, Ni shares faces with 8 La, and corners with 6 Ni (Ni–O–Ni 160 to 164°).", "Another structure of this formula, a measured one (COD 1000308) in space group R-3c, is level with the crystal, and has nearly the same volume.", "Occupations of the d shells' natural orbitals, out of 1 for each spin, with U = 2.4 eV on Ni: Ni, majority 1.00 × 3, 0.85, 0.84 and minority 1.00, 0.99 × 2, 0.24 × 2.", "The electrons with a U may settle in several states, and this is the lowest that a search found in this cell.", "Its electrons could fill whole bands, but these overlap the next by at least 0.71 eV.", "The crystal comes out as a metal with its U, which suits insulators: a U favours moments, and an order of charges or orbitals that would open a gap can be missed."]}, "run_times": {"relaxation_and_ground_state": ["The learned potential PET-OMat, first guess at the structure, which DFT may not use (20 atoms): 9 s on 4 vCPUs (AMD EPYC).", "r²SCAN+U single point, 19 runs (20 atoms): from 13 s (24 k-points, spin-polarised, light settings) to 28 s (36 k-points, spin-polarised) on 4 vCPUs (AMD EPYC), summing to 6.8 min.", "r²SCAN+U single point, 19 runs (spin-polarised, light settings): from 12 s (20 atoms, 150 k-points) to 47 s (40 atoms, 72 k-points) on 16 vCPUs (AMD EPYC), summing to 8.2 min.", "r²SCAN+U search for the lowest filling of the orbitals, 3 runs (20 atoms, 18 k-points, spin-polarised, light settings): 21 to 53 s each on 4 vCPUs (AMD EPYC), summing to 2.0 min.", "r²SCAN+U relaxation, 7 runs (spin-polarised): from 22 s (20 atoms, 200 k-points, 3 steps) to 3.8 min (40 atoms, 100 k-points, 7 steps) on 16 vCPUs (AMD EPYC), summing to 12 min.", "r²SCAN+U single point with band energies, 4 runs (20 atoms, 392 k-points, spin-polarised): from 27 s (bands at 16 k-points) to 47 s (bands at 172 k-points) on 16 vCPUs (AMD EPYC), summing to 2.3 min.", "Together these used 6.6 vCPU-hours."]}}